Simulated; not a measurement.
{"formula": "Ga(IO3)3", "space_group": "P6_3", "property": "point defect", "of": {"defect": "F on O's site", "site": ["O", "6c", 0.0482, 0.2207, 0.8928]}, "method": {"name": "DD-RSH-CAM supercell at one k-point, with the atoms held where r²SCAN left them after a search in PBEsol, and corrected for its size", "program": "VASP 6.6.1, with our DFT code for the band gap and the permittivities, and pydefect 0.10.1 for the correction", "known_error": "Seventeen donors' levels were 0.19 eV from measured ones on average, but the six deeper than 0.1 eV were 0.4 off and the worst 1.7."}, "notes": ["Only the nearest neighbours are listed, so longer bonds may be left out.", "In our tests on nine oxides of Zn, Cd or main-group metals, DD-RSH-CAM's gap was always wider than the measured one, by 0.7 eV on average. So this gap may be too wide, and levels may lie nearer one edge or both than is given.", "The remaining notes are on the crystal's structure and ground state.", "The gap in r²SCAN is typically 20 to 30% too narrow, by our tests."], "caution": "Some of these results are doubtful; see the notes after them.", "values": {"host_band_gap_eV": 6.29, "stable_charges": [1, -1], "transition_levels": [{"charges": "+1/-1", "above_valence_band_eV": 3.57, "below_conduction_band_eV": 2.72}]}, "structure": {"cell": {"a": 9.128, "c": 5.308}, "sites": [["Ga", "2b", "1/3", "2/3", 0], ["I", "6c", 0.0226, 0.3364, 0.642], ["O", "6c", 0.0482, 0.2207, 0.8928], ["O", "6c", 0.127, 0.5498, 0.7894], ["O", "6c", 0.1915, 0.7128, 0.2283]], "relaxed_in": "r²SCAN", "starting_structure": "a measured one from the Crystallography Open Database"}, "ground_state": {"method": "r²SCAN", "program": "our DFT code", "energy_above_hull_meV_per_atom": 0, "magnetic_order": "none"}, "notes_on_the_results": {"notes": ["Charges from +1 to −1 were calculated, in a supercell of 78 atoms whose images lie 10.6 Å apart. There, at one mean-value k-point, away from Γ, VASP relaxed 13 defect structures with PBEsol, and then, with r²SCAN, the best at each charge that the defect held. A relaxation stops, often at its first step in the second functional, once it is predicted to gain under 4 meV more in the first or 8 meV in the second, and that gain is counted. One that runs out of steps may have up to 50 meV left. The size correction (after Kumagai and Oba) uses a static permittivity of 6.7 to 8.8 by axis. Of three sites it is on the one that is lowest at a charge of +1, by 0.11 and 0.48 eV in PBEsol. Its other charges were started only there, and on another site its levels may differ.", "VASP then ran DD-RSH-CAM on three of the defect's structures and on the perfect cell, with the atoms held. Those are the states that were stable in r²SCAN or might become so, and the hybrid hasn't tested any other charge. The valence-band top is the perfect cell's highest level, moved by r²SCAN's step from its k-point to the true top, and the gap of 6.3 eV is DD-RSH-CAM's by our DFT code. These values leave out spin–orbit coupling, which narrows the ground state's gap by 0.06 eV. DD-RSH-CAM's share of exact exchange falls from 100% at short range to 26% at long range, which is the inverse of the crystal's electronic permittivity, and is half way between at 0.4 Å.", "As the Fermi level rises through the gap, the defect's charge goes from +1 to −1. (+1/−1) lies 3.57 eV above the valence-band top and 2.72 eV below the conduction-band bottom. It takes more than one electron at once (negative U), and there the charge 0 lies 0.33 eV higher.", "Counting from the valence-band top, the study from r²SCAN's energies, in HSE06's gap of 4.9 eV, has (+1/−1) at 2.75 eV. That puts (+1/−1) 2.15 eV below HSE06's conduction-band bottom.", "At a charge of +1, it has 1 I at 1.94 Å, where O had 1 I at 1.79 Å, and lies 0.3 Å off the site. At a charge of −1, it has 1 I at 2.02 Å, where O had 1 I at 1.79 Å (of which 1 I is now 2.97 Å away), and lies 1.1 Å off the site.", "At a charge of 0, DD-RSH-CAM leaves a force of 1.8 eV/Å, net of any in the perfect cell, on an atom of a localised state that misses being stable by 0.33 eV, so that state might gain up to some tenths of an eV by relaxing."]}, "run_times": {"this_property": ["Our DFT code, r²SCAN DFPT permittivity and Born charges with their ground state (26 atoms, 45 k-points, further k-points of its own for the field's response): 22 s on 16 vCPUs (AMD EPYC).", "Our DFT code, RPA@r²SCAN dielectric matrix at one q-point with its ground state (26 atoms, 2 k-points, 1,598 empty bands, 150 eV screening cutoff): 63 s on 16 vCPUs (AMD EPYC).", "Our DFT code, DD-RSH-CAM single point (26 atoms, 16 k-points): 48 s on 16 vCPUs (AMD EPYC).", "Our DFT code, DD-RSH-CAM's screened stand-in single point with band energies (26 atoms, 16 k-points, bands at 2 k-points): 1.8 min on 16 vCPUs (AMD EPYC).", "Our DFT code, r²SCAN single point (26 atoms, 45 k-points): 16 s on 4 vCPUs (AMD EPYC).", "Our DFT code, HSE06 single point with band energies (26 atoms, 16 k-points, bands at 2 k-points): 63 s on 16 vCPUs (AMD EPYC).", "Our DFT code, r²SCAN single point with band energies (26 atoms, 96 k-points, bands at 4 k-points): 23 s on 4 vCPUs (AMD EPYC).", "Our DFT code, r²SCAN DFPT Γ-point phonons, permittivity and Born charges with their ground state (26 atoms, 45 k-points, further k-points of its own for the field's response): 76 s on 16 vCPUs (AMD EPYC).", "pydefect, finite-size charge corrections, 14 runs: 2 to 3 s each on 4 vCPUs (AMD EPYC), summing to 33 s.", "Its runs, timed or not, include those on the perfect crystal, and the semilocal search for the defect's structures."]}}